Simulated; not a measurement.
{"formula": "Zn4MnTe4Se", "space_group": "I-4", "property": "refractive index and optical absorption", "method": {"name": "r²SCAN+rVV10 by independent particles, moved to HSE06's gap, without excitons, local fields, phonons or spin–orbit coupling", "program": "dft", "known_error": "We have no test on magnets, and in our tests on 54 other crystals with direct gaps over 1.2 eV, it missed the refractive index measured below the gap by 3% on average."}, "notes": ["In a magnet one shift for all transitions is crude, and those within an ion's own shell, which colour many such crystals, are missing.", "Spin–orbit coupling, which is left out, narrows the band gap by an estimated 0.20 eV, and may move the onsets by as much.", "The onsets share the error of HSE06's gap. In our tests on eight chalcogenides of divalent manganese, HSE06 missed the measured gap by 0.3 eV on average, and was about 1 eV too narrow in the one oxide.", "The remaining notes are on the crystal's structure and ground state.", "Without a U, the gap in r²SCAN+rVV10 of a compound with moments on an open d shell can be several times too narrow.", "With spin–orbit coupling a gap in r²SCAN+rVV10 is usually too narrow, so it needn't be nearer the real one than the gap without.", "r²SCAN+rVV10 can choose the wrong magnetic order, or give one to a crystal that really has none."], "caution": "The crystal's structure or ground state is in some doubt; see the notes after the results.", "values": {"refractive_index_at_long_wavelengths": 2.67, "electronic_permittivity": 7.11, "refractive_index_at_589_nm": 2.93, "refractive_index_at_589_nm_by_polarisation": {"across c": 2.94, "along c": 2.93}, "birefringence_at_long_wavelengths": 0.001, "birefringence_at_589_nm": 0.006, "abbe_number": null, "onset_of_direct_absorption_at_1_per_μm_eV": 2.47, "onset_above_band_gap_eV": 0.03, "onset_of_direct_absorption_at_10_per_μm_eV": 3.04, "direct_absorption_at_589_nm_per_μm": 0, "efficiency_of_an_ideal_solar_cell_0.5_μm_thick_by_direct_absorption_percent": 12.9}, "structure": {"cell": {"a": 9.534, "c": 6.04}, "sites": [["Zn", "8g", 0.0953, 0.3108, 0.4849], ["Mn", "2a", 0, 0, 0], ["Te", "8g", 0.1028, 0.7927, 0.7426], ["Se", "2c", 0, 0.5, 0.25]], "relaxed_in": "r²SCAN+rVV10", "starting_structure": "a calculated one, made by putting other elements into a structure from the Materials Project or the Crystallography Open Database and relaxing it with the learned potential PET-OMat"}, "ground_state": {"method": "r²SCAN+rVV10", "program": "dft", "energy_above_hull_meV_per_atom": 38, "magnetic_order": "antiferromagnetic"}, "notes_on_the_results": {"notes": ["Every transition is moved up by 0.52 eV, which makes the least direct gap 2.44 eV, as in HSE06. That is also its band gap.", "The transition across r²SCAN+rVV10's least direct gap is allowed: its Kane energy 2|p|²/m is 7.15 eV, as a mean over polarisations (11 across c and 0.00 along c). That is summed over the 2 transitions within about 0.03 eV of the lowest. Another strong transition lies only 0.07 eV higher, and isn't counted.", "The polarisations' onsets lie close together: their spread, from where one reaches 1 per μm to where all do, is 0.06 eV.", "Up to 9 eV, the mean ε₂, smoothed, has a peak of 12 at 5.6 eV.", "The mean index rises by 0.3434 from 656 to 486 nm, for an Abbe number of 5.6, which doesn't count, since the crystal absorbs at or near those wavelengths.", "Sunlight (AM1.5G) offers 6.9 mA/cm² above the band gap of 2.44 eV, of which a film 500 nm thick on a mirror, with no reflection at its front, absorbs 6.5. With only the radiative loss of a perfect absorber with that gap, a film's efficiency would be 12.9%.", "The remaining notes are on the crystal's structure and ground state.", "The ground state's band edges weren't searched for again with spin–orbit coupling, so its gap with that may be too wide."]}, "run_times": {"this_property": ["HSE06 single point with band energies (20 atoms, 16 k-points, bands at 1 k-point, spin-polarised): 94 s on 16 vCPUs (AMD EPYC).", "r²SCAN+rVV10 single point with independent-particle optics, 2 runs (20 atoms, 80 k-points, spin-polarised): 58 s (1 k-point for the optics, 47 empty bands) and 41 min (108 empty bands) on 16 vCPUs (AMD EPYC).", "Together these used 12 vCPU-hours."]}}